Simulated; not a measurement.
{"formula": "NiZn5", "space_group": "Amm2", "property": "relaxed structure and formation energy", "method": {"name": "r²SCAN", "program": "dft", "known_error": "On alloys and other crystals with few anions or none in our tests, it missed measured formation enthalpies by 0.05 eV per atom and volumes by 1.5% on average. Its competing phases and elements may have used any of our builds. Put on one zero, their energies agreed within 0.13 meV per atom in nine of ten, but about one magnetic run in fifty ended in another state."}, "notes": ["A learned potential took the relaxation's first steps, and DFT finished it. No distortion of lower symmetry was looked for, except any that an order of spins or orbitals brings, so the crystal may be unstable against one.", "The hull is built from a list of measured and predicted phases of these elements, in the same method. Most of those were relaxed by a learned potential and then loosely by DFT, which in a few left the potential's cell as it was.", "In our tests the cohesive energies of 22 transition metals missed by 0.4 eV per atom on average, and a compound carries its elements' errors in proportion.", "The states at the Fermi level are averaged over about 0.1 eV.", "A label such as Zn1 counts that element's sites, in the structure's order.", "The formation energy is relative to ferromagnetic fcc Ni and hcp Zn."], "caution": "Some of these results are doubtful; see the notes after them.", "values": {"formation_energy_eV_per_atom": -0.1, "energy_above_hull_meV_per_atom": 74, "cohesive_energy_eV_per_atom": 2.1, "band_gap_eV": 0.0, "states_at_fermi_level_per_eV_per_atom": 0.32, "unenhanced_sommerfeld_coefficient_mJ_per_K2_per_mol_of_atoms": 0.74, "density_g_per_cm3": 8.1, "volume_Å3_per_atom": 13.18, "magnetic_order": "none", "dimensions_of_bonding": 3, "is_polar": true, "nearest_neighbours_Å": {"Ni–Zn": 2.57, "Zn–Zn": 2.57}, "neighbours": {"Ni": "10 Zn (4 at 2.57, 2 at 2.58 and 4 at 2.59 Å) and 2 Ni at 2.69 Å [anticuboctahedron]", "Zn1": "10 Zn at 2.57 to 2.94 Å and 2 Ni at 2.58 Å [anticuboctahedron]", "Zn2": "2 Ni at 2.57 Å and 10 Zn at 2.59 to 2.94 Å [anticuboctahedron]", "Zn3": "2 Ni at 2.57 Å and 10 Zn at 2.58 to 2.73 Å [anticuboctahedron]", "Zn4": "8 Zn at 2.57 to 2.78 Å and 4 Ni at 2.59 Å [anticuboctahedron]", "Zn5": "12 Zn at 2.66 to 2.78 Å [anticuboctahedron]"}, "lowest_mixture_of_other_formulas": [{"formula": "Ni2Zn11", "space_group": "I-43m", "share_of_atoms": 0.836, "formation_energy_eV_per_atom": -0.168, "structure_is_from": "the Materials Project"}, {"formula": "Ni16Zn53", "space_group": "Cmce", "share_of_atoms": 0.164, "formation_energy_eV_per_atom": -0.201, "structure_is_from": "the Materials Project"}], "energy_above_that_mixture_meV_per_atom": 74}, "structure": {"cell": {"a": 4.193, "b": 2.687, "c": 14.035}, "sites": [["Ni", "2a", 0, 0, 0], ["Zn", "2a", 0, 0, 0.3429], ["Zn", "2a", 0, 0, 0.6564], ["Zn", "2b", 0.5, 0, 0.1063], ["Zn", "2b", 0.5, 0, 0.4494], ["Zn", "2b", 0.5, 0, 0.7759]], "relaxed_in": "r²SCAN", "before_relaxation": {"source": "a calculated one from the Alexandria database", "space_group": "Amm2", "cell": {"a": 4.259, "b": 2.716, "c": 14.416}, "sites": [["Ni", "2a", 0, 0, 0], ["Zn", "2a", 0, 0, 0.3447], ["Zn", "2a", 0, 0, 0.6551], ["Zn", "2b", 0.5, 0, 0.1057], ["Zn", "2b", 0.5, 0, 0.45], ["Zn", "2b", 0.5, 0, 0.7755]]}}, "notes_on_the_results": {"notes": ["Another structure of this formula, one from Alexandria in space group P-62m, lies 16 meV per atom below the crystal. That structure has a formation energy of −0.116 eV per atom and 13.0 Å³ per atom, and is listed with 6 atoms in its primitive cell. On its own mesh of k-points, that structure's gap is zero in r²SCAN.", "No lower state came from starting with parallel or opposed spins."]}, "run_times": {"relaxation_and_ground_state": ["The learned potential PET-OMat, first guess at the structure, which DFT may not use (6 atoms): 6 s on 4 vCPUs (AMD EPYC).", "r²SCAN single point, 10 runs: from 12 s (6 atoms, 400 k-points, light settings) to 45 s (12 atoms, 225 k-points, spin-polarised, light settings) on 4 vCPUs (Intel Xeon), summing to 4.2 min.", "r²SCAN single point, 2 runs (12 atoms, spin-polarised, light settings): 6 s (240 k-points) and 16 s (200 k-points) on 16 vCPUs.", "r²SCAN relaxation (6 atoms, 450 k-points, 6 steps): 37 s on 4 vCPUs (Intel Xeon).", "r²SCAN single point with band energies (6 atoms, 560 k-points, bands at 451 k-points): 5 s on 16 vCPUs (AMD EPYC).", "Together these used 27 vCPU-minutes."]}}